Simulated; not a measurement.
{"formula": "BaSrCu2Se2F2", "space_group": "P4mm", "property": "point defect", "of": {"defect": "Mg on Cu's site"}, "method": {"name": "HSE06 supercell at one k-point, with the atoms held where r²SCAN left them after a search in PBEsol, and corrected for its size", "program": "VASP 6.6.1, with our DFT code for the band gap and the permittivities, and pydefect 0.10.1 for the correction"}, "notes": ["Charges from +1 to −1 were calculated, in a supercell of 64 atoms whose images lie 11.7 Å apart. There, at one mean-value k-point, away from Γ, VASP relaxed nine defect structures with PBEsol, and then, with r²SCAN, the best at each charge that the defect held. A relaxation stops, often at its first step in the second functional, once it is predicted to gain under 4 meV more in the first or 8 meV in the second, and that gain is counted. One that runs out of steps may have up to 50 meV left. The size correction (after Kumagai and Oba) uses a static permittivity of 11.9 to 13.1 by axis.", "This Mg has its usual valence at a charge of +1, so at −1 the last electrons may be trapped on the host's atoms beside it, or lie in its own 3s shell. Only the nearest neighbours are listed, so longer bonds may be left out.", "The remaining notes are on the crystal's structure and ground state.", "r²SCAN puts Cu's and Ag's filled d levels too high, so such a compound's gap is typically 0.6 to 1.1 eV too narrow, and can close."], "caution": "Some of these results are doubtful; see the notes after them.", "values": {"host_band_gap_eV": 2.53, "stable_charges": null, "transition_levels": [{"charges": "+1/-1", "above_valence_band_eV": null, "below_conduction_band_eV": null}]}, "structure": {"cell": {"a": 4.134, "c": 9.022}, "sites": [["Ba", "1a", 0, 0, 0], ["Sr", "1b", 0.5, 0.5, 0.3323], ["Cu", "2c", 0.5, 0, 0.659], ["Se", "1a", 0, 0, 0.501], ["Se", "1b", 0.5, 0.5, 0.8199], ["F", "2c", 0.5, 0, 0.1803]], "relaxed_in": "r²SCAN", "starting_structure": "a calculated one from the Open Quantum Materials Database"}, "ground_state": {"method": "r²SCAN", "program": "our DFT code", "energy_above_hull_meV_per_atom": 6, "magnetic_order": "none"}, "notes_on_the_results": {"notes": ["VASP then ran HSE06 on two of the defect's structures and on the perfect cell, with the atoms held. Those are the states that were stable in r²SCAN or might become so, and the hybrid hasn't tested any other charge. The valence-band top is the perfect cell's highest level, moved by r²SCAN's step from its k-point to the true top, and the gap of 2.5 eV is HSE06's by our DFT code.", "As the Fermi level rises through the gap, the defect's charge seems to go from +1 to −1. (+1/−1) isn't settled: at a charge of 0, the search for a trapped electron found only one that has at most a quarter of its orbital on any one atom, and whose depth this method can't give. Such a carrier can still be a small polaron that one atom shares with its neighbours. By r²SCAN or r²SCAN+rVV10, with the self-interaction taken out, most that we examined had over two thirds of their orbital on seven atoms. Whatever that state's energy, the charges +1 and −1 cross 2.41 eV above the valence-band top and 0.12 eV below the conduction-band bottom, so the donor level is at least that deep. The charge of −1 may not be stable at all, since the state at a charge of 0 may lie lower.", "Counting from the valence-band top, the study from r²SCAN's energies, in the same gap, has (+1/−1) unsettled at 2.30 eV.", "At a charge of +1, it has 4 Se at 2.53 Å and 4 Cu at 3.02 Å, where Cu had 4 Se at 2.52 Å and 4 Cu at 2.92 Å. At a charge of −1, it has 5 Cu at 2.60 to 3.45 Å, 4 Se at 2.63 to 2.78 Å and 1 Sr at 3.46 Å, where Cu had 4 Se at 2.52 Å, 4 Cu at 2.92 Å and 1 Sr at 3.60 Å, and lies 0.5 Å off the site, and one Cu atom has moved 1.2 Å towards the defect's site.", "At a charge of −1 the extra electrons spread widely from each of the search's usual starting structures that settled in PBEsol, whose conduction band lies too low. So three distorted starting structures were relaxed again at a k-point where that band lies 0.39 eV higher. The lowest structure that kept those electrons localised was relaxed in r²SCAN at the usual k-point, and kept them there too.", "HSE06 often makes so wide a gap too narrow, by a few tenths of an eV or, in the widest, by over 2 eV, so levels may lie further from one edge or both than is given, and one just inside the true gap may be missed."], "on_the_method": {"known_error": "Twenty donors' levels were 0.13 eV from measured ones on average, but the eight deeper than 0.1 eV were 0.3 off and the worst 1.2."}}, "run_times": {"this_property": ["Our DFT code, r²SCAN single point (8 atoms, 64 k-points): 7 s on 4 vCPUs (Intel Xeon).", "Our DFT code, HSE06 single point (8 atoms, 64 k-points): 15 s on 16 vCPUs (AMD EPYC).", "Our DFT code, r²SCAN single point with band energies (8 atoms, 128 k-points, bands at 4 k-points): 12 s on 4 vCPUs (Intel Xeon).", "Our DFT code, r²SCAN DFPT Γ-point phonons, permittivity and Born charges with their ground state (8 atoms, 100 k-points, further k-points of its own for the field's response): 36 s on 16 vCPUs (AMD EPYC).", "pydefect, finite-size charge corrections, 15 runs: 1 to 4 s each on 4 vCPUs, summing to 30 s.", "Its runs, timed or not, include those on the perfect crystal, and the semilocal search for the defect's structures."]}}